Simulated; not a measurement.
{"formula": "Sc4Se2S", "space_group": "Cmmm", "property": "optical response and colour of a metal", "method": {"name": "r²SCAN", "program": "dft", "known_error": "In our tests on 21 metals, its reflectance near 633 nm missed the measured one by 4 percentage points in the median, but by 19 to 28 in copper, TiN and AuAl₂, and in an earlier test by 38 in VN."}, "notes": ["The spectrum is that of independent particles, without local fields or spin–orbit coupling. The free electrons' damping isn't calculated, but taken as 0.1 eV. The transitions between bands are smeared by 0.1 eV, and their lifetimes, which would smooth peaks and dips, are left out.", "A reflectance is a flat surface's at normal incidence, and the colour is that of its mirror reflection in daylight. They and ε are means over polarisations. The film is free-standing and has that mean ε, and the sunlight is AM1.5G. The sphere is far smaller than the wavelength, and a value for a range is a mean over photon energy.", "The lowest plasmon is taken as the first energy at which ε₁ rises through zero with an ε₂ under 2, or under 5 if that zero is sharp. The strongest peak of energy loss can lie far higher. Over 8 eV ε₁ often grazes zero, so the plasmon can be many eV wide, and another zero could have counted. Its energy hasn't been tested against measurement."], "structure": {"cell": {"a": 7.479, "b": 10.537, "c": 3.76}, "sites": [["Sc", "4g", 0.2598, 0, 0], ["Sc", "4j", 0, 0.2568, 0.5], ["Se", "4e", 0.25, 0.25, 0], ["S", "2c", 0.5, 0, 0.5]], "relaxed_in": "r²SCAN", "starting_structure": "a calculated one from the Alexandria database"}, "values": {"unscreened_plasma_energy_of_free_electrons_eV": 2.66, "least_unscreened_plasma_energy_over_polarisations_eV": 2.1, "polarisation_of_plasmon_and_onset": "along c", "lowest_plasmon_eV": 12.24, "interband_onset_eV": null, "reflectance_percent": {"450 nm": 40, "550 nm": 52, "633 nm": 60, "650 nm": 59}, "permittivity_at_633_nm": {"ε1": -6.4, "ε2": 13}, "interband_ε2": {"0.5 eV": 49, "0.75 eV": 39, "1 eV": 32, "1.25 eV": 24, "1.5 eV": 18, "2 eV": 12, "3 eV": 4.7, "5 eV": 5.4}, "plasmonic_quality_−ε1/ε2_at_633_nm": 0.49, "colour_CIELAB": {"L*": 78, "a*": 0, "b*": 14, "C*": 14}, "sunlight_absorbed_by_an_opaque_piece_percent": 43, "daylight_through_a_10_nm_film_percent": 42, "width_of_hyperbolic_range_eV": 0.0, "absorption_of_a_small_sphere_in_water_um2_per_um3": {"400 to 700 nm": 34, "700 to 1350 nm": 6.6}, "mean_interband_ε2_from_800_to_2500_nm": 31}, "ground_state": {"method": "r²SCAN", "program": "dft", "energy_above_hull_meV_per_atom": 96, "magnetic_order": "none"}, "notes_on_the_results": {"notes": ["The free electrons' plasma energy is 2.66 eV (2.1 along a, 2.5 along b and 3.2 along c). The plasmon is given for light polarised along c, where the crystal conducts best. That polarisation's ε₁ first rises through zero at 3.02 eV, but with an ε₂ of 4.2 that is too damped to count as a plasmon. With such a loss a zero counts only if its width is under a fifth of its energy, and this one's width is 1.75 eV. The lowest zero that is sharp, or has little loss, is the plasmon at 12.24 eV.", "Up to 8 eV, the mean ε₂ of the transitions between bands has a local peak of 5.8 at 6.9 eV. For light polarised along c, the ε₂ of the transitions between bands is already over 1 at 0.3 eV, the lowest energy that is looked at, so no onset is given. A clear window, in which it stays under 1 just above the plasmon, is looked for only where the plasmon lies under 5 eV.", "Between 0.5 and 5 eV, a small sphere of it in water absorbs with its most prominent peak at 4.12 eV, where its cross-section for each volume is 51 μm² per μm³ and ε is 0.04 + 3.3i for the polarisation that absorbs most. The sphere's plasmon needs ε₁ near −3.5 and a small ε₂.", "From 0.3 eV, the lowest energy that is looked at, to 1.57 eV, ε₁ is negative for one polarisation and positive for another, and that is the widest of several such stretches. But to count as hyperbolic it has to be larger in size than ε₂ in both, and no such range is 0.05 eV wide. Within that stretch it comes nearest at 1.16 eV, where ε is −11 + 36i along a, 6.2 + 23i along b and −17 + 24i along c."]}, "run_times": {"this_property": ["r²SCAN single point with independent-particle optics (7 atoms, 384 k-points, 63 empty bands): 34 min on 4 vCPUs (AMD EPYC)."]}}